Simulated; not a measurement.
{"material": "amorphous SiO₂/largely crystalline HfO₂ with an oxide layer of 50% P and 50% W", "family": "dipole layers between amorphous silica and largely crystalline hafnia", "design": {"dopant": "W", "codopant": "P", "share": 50}, "added_cations_1e14_per_cm2": {"P": 3.63, "W": 3.63}, "method": "Learned potentials made this structure. NEP89 quenched the two films, and PET-MAD relaxed them, and then, with every mass set to 25 u, melted the middle of the stack at 5000 K, held it at 3200 K for 4.5 ps, cooled it to 1400 K in 9 ps and then to 100 K, and relaxed it. r²SCAN at 500 eV (PAW, Γ point, dipole correction) then relaxed it for up to 12 steps, towards 0.12 eV/Å. Atoms tagged 0 stayed where the potentials put them, and those tagged 2 moved as one body. The undoped stacks' and crystalline oxides' values were calculated beforehand in the DFT code, with the same PAW files. A threshold shift is the vacuum step of a blank, which is the same stack with a layer of HfO₂, less this stack's. In trials with P alone, no chain of bonds joined the silica to the hafnia in 3 of 16 cells. The shift of such a cell is that of two separate faces with the oxide between them, and not of a bonded gate stack.", "check_against_measurements": "This method missed its check: for six elements, differences between mean shifts were 0.32 V off, where 0.25 was allowed and predicting no change gives 0.44. That supports a large change's direction, and not its size. The other quantities are unchecked. No measured shift was compared for P. No measured shift was compared for W.", "limits": "There is no silicon channel, gate metal or fixed charge, and the layer was put at the interface by hand. The potentials have no explicit long-range electrostatics. PET-MAD's energies favour large dipoles more than r²SCAN's do, so it probably exaggerates differences between layers. The slab's free faces can set its gap. The melt's height is fixed by an assumed volume for each oxide, which the added thickness mostly repeats.", "note": "This is one small glass. Its step scatters from glass to glass by 0.6 to 1.2 V, depending on the layer, so only the mean of many is a prediction. A state's shares are as the DFT code divides it among the atoms, and another division would give other shares.", "zero_of_the_shifts": "The blank only adds HfO₂ to HfO₂, which should shift nothing, yet its vacuum step lies 0.26 ± 0.05 V from that of the stack with no layer, for an unknown cause. So the zero of these shifts is unsure by about that much, and those from the blank were mostly more negative than the measured ones.", "threshold_shift_of_all_cells_V": {"mean": -0.335, "standard_error": 0.097, "cells": 124, "mean_from_the_stack_with_no_layer": -0.058}, "r2SCAN": {"vacuum_step_hafnia_less_silica_eV": -1.112, "slab_gap_eV": 2.842, "highest_filled_state_shares": {"O": 0.95, "Si": 0.0, "Hf": 0.05, "W": 0.0, "P": 0.0}, "lowest_empty_state_shares": {"O": 0.41, "Si": 0.0, "Hf": 0.01, "W": 0.57, "P": 0.01}, "threshold_shift_V": -0.033, "largest_force_left_eV_per_angstrom": 0.285, "dopants": {"P": {"effective_coordination_number": 3.81, "oxygen_bond_angstrom": 1.539, "share_of_its_oxygens_on_Si": 0.2, "share_of_its_oxygens_on_Hf": 0.2}, "W": {"effective_coordination_number": 4.53, "oxygen_bond_angstrom": 1.842, "share_of_its_oxygens_on_Si": 0.06, "share_of_its_oxygens_on_Hf": 0.35}}, "Si_O_Si_bridges": 46, "oxygens_on_one_Si": 4, "O_O_bonds": 0}, "structure_from_the_learned_potentials": {"cell_angstrom": [10.5, 10.5, 31.0], "elements": "O O O O O O O O O Si O O Si Si O Si Si Si O O O O O O O Si O O O O O Si O O O O O O O O O O Si Si Si O Si O O O Si O O O Si Si O O Si Si Si O Si O Si Si O O Si O Si Si O Hf O O Hf Hf Hf O O Hf Hf O O O O Hf O O O O Hf Hf Hf Hf Hf O O O O Hf Hf O O O Hf O Hf O O O Hf Hf O O Hf O O Hf O Hf O O O Hf Hf O O O O O O Hf O O O O O O O O O O O O O O W O P W O O O P O O O O O O O O O O W O W O O O P P", "tags": "011011101101010001010010001001110010000111001101111111010001000001001111211122121221111211221111112221122222122211212222221212211111221222121111111111111111111111111111111111", "positions_angstrom": [[2.528, 2.356, 8.006], [2.793, 8.372, 10.918], [1.143, 2.116, 10.288], [9.384, 2.866, 5.733], [1.091, 3.453, 15.996], [0.35, 3.989, 11.977], [9.117, 10.005, 13.611], [5.701, 1.542, 8.391], [3.97, 1.765, 10.507], [1.616, 7.597, 10.145], [9.777, 0.232, 6.003], [1.497, 6.046, 10.642], [1.121, 2.605, 8.78], [9.117, 0.563, 12.405], [4.651, 5.591, 5.463], [5.046, 5.304, 8.618], [5.757, 1.38, 6.778], [9.243, 9.019, 9.909], [10.267, 6.33, 7.819], [7.956, 1.661, 12.743], [6.161, 8.542, 8.121], [0.676, 4.146, 8.623], [4.454, 8.361, 13.048], [8.3, 8.687, 6.451], [2.06, 7.514, 8.604], [2.782, 2.344, 6.387], [3.129, 10.499, 12.416], [6.246, 7.569, 5.678], [6.214, 5.723, 7.586], [8.925, 10.188, 11.019], [0.164, 8.32, 10.307], [0.144, 5.412, 11.277], [2.756, 3.814, 5.699], [6.211, 10.37, 6.304], [6.497, 1.88, 10.764], [10.495, 1.789, 7.938], [9.468, 9.701, 8.457], [2.093, 6.323, 6.294], [4.251, 1.66, 6.165], [5.946, 8.578, 10.941], [2.411, 2.473, 12.549], [8.044, 7.894, 9.771], [6.706, 8.83, 6.624], [8.045, 3.649, 6.32], [3.019, 8.877, 12.44], [5.002, 1.98, 12.898], [3.29, 5.213, 6.282], [7.25, 8.099, 13.374], [0.006, 1.368, 12.457], [5.342, 6.549, 9.645], [3.643, 1.527, 12.1], [5.317, 3.925, 9.465], [6.218, 10.339, 12.703], [10.286, 6.545, 12.4], [1.117, 7.121, 7.333], [6.418, 1.394, 12.307], [1.428, 1.684, 5.738], [7.371, 4.934, 5.491], [9.78, 4.975, 8.585], [0.958, 2.504, 11.849], [6.162, 5.963, 5.98], [6.855, 2.518, 6.343], [9.676, 9.382, 6.886], [8.59, 4.231, 7.759], [10.389, 1.69, 6.307], [6.387, 7.836, 9.58], [3.717, 4.89, 7.812], [0.492, 8.458, 6.641], [5.971, 8.767, 12.54], [9.46, 5.287, 10.153], [5.318, 2.326, 9.749], [8.565, 8.638, 14.206], [3.503, 9.103, 25.537], [3.646, 4.278, 20.175], [0.218, 2.772, 21.335], [5.256, 5.587, 19.982], [1.754, 2.703, 25.106], [1.755, 7.952, 25.104], [10.303, 4.309, 20.092], [7.006, 6.662, 25.473], [7.002, 2.836, 21.731], [3.503, 5.288, 24.006], [5.254, 7.951, 25.105], [10.47, 0.304, 21.89], [8.566, 8.191, 19.64], [1.792, 5.996, 16.982], [7.027, 5.563, 21.852], [0.008, 0.038, 24.006], [1.625, 7.946, 19.202], [3.564, 0.264, 21.808], [0.002, 3.853, 25.53], [5.253, 9.418, 23.717], [1.813, 1.524, 21.416], [5.27, 1.746, 21.438], [5.193, 7.005, 21.366], [10.378, 9.554, 20.11], [6.984, 4.246, 20.195], [6.988, 8.098, 21.636], [0.005, 6.664, 25.473], [3.505, 1.413, 25.479], [1.755, 4.167, 23.715], [6.932, 9.584, 20.209], [3.648, 9.674, 20.009], [8.756, 9.422, 23.713], [1.756, 1.44, 23.525], [8.757, 6.693, 23.519], [8.754, 2.701, 25.099], [0.005, 9.105, 25.531], [8.756, 1.685, 21.418], [7.001, 3.851, 25.526], [5.251, 1.439, 23.519], [7.005, 1.412, 25.47], [8.681, 6.902, 21.393], [1.723, 6.767, 21.364], [5.254, 6.69, 23.521], [1.669, 10.454, 20.093], [5.252, 2.702, 25.1], [8.754, 4.17, 23.712], [8.76, 1.442, 23.517], [0.004, 5.287, 24.004], [1.757, 6.689, 23.521], [7.004, 0.035, 24.004], [8.742, 0.246, 20.008], [3.504, 3.854, 25.532], [1.635, 8.64, 16.279], [7.003, 5.287, 24.004], [3.504, 0.036, 24.01], [3.428, 2.841, 21.651], [5.247, 8.384, 19.798], [3.506, 5.578, 21.856], [5.293, 3.087, 19.896], [5.306, 0.372, 19.956], [1.757, 9.416, 23.713], [8.756, 7.954, 25.101], [7.005, 0.328, 21.876], [3.504, 6.662, 25.476], [0.004, 1.412, 25.476], [5.252, 4.168, 23.71], [10.436, 5.538, 21.863], [7.005, 9.103, 25.53], [8.72, 5.566, 19.898], [3.269, 0.229, 18.122], [7.217, 9.665, 18.084], [8.579, 5.12, 15.819], [8.67, 3.054, 19.924], [1.728, 5.224, 20.015], [0.289, 3.68, 18.216], [9.936, 7.74, 14.378], [8.376, 8.43, 17.591], [7.267, 6.943, 17.49], [5.22, 5.05, 14.632], [2.635, 4.41, 16.598], [3.604, 4.651, 18.044], [1.38, 6.064, 14.329], [3.302, 8.065, 21.322], [0.157, 2.682, 17.048], [8.212, 8.817, 15.784], [2.534, 2.347, 19.362], [1.609, 8.296, 13.162], [3.702, 4.686, 15.188], [1.085, 1.413, 17.518], [5.186, 5.15, 13.185], [0.02, 8.022, 21.396], [5.655, 6.267, 15.522], [10.128, 9.238, 17.979], [6.096, 3.986, 15.379], [0.977, 7.648, 17.494], [7.034, 4.269, 18.048], [7.077, 5.253, 16.585], [9.381, 2.21, 16.553], [3.226, 2.484, 16.947], [9.816, 6.956, 17.272], [2.599, 1.568, 18.012], [0.643, 7.102, 13.616]]}, "structure_after_r2SCAN": {"cell_angstrom": [10.5, 10.5, 31.0], "elements": "O O O O O O O O O Si O O Si Si O Si Si Si O O O O O O O Si O O O O O Si O O O O O O O O O O Si Si Si O Si O O O Si O O O Si Si O O Si Si Si O Si O Si Si O O Si O Si Si O Hf O O Hf Hf Hf O O Hf Hf O O O O Hf O O O O Hf Hf Hf Hf Hf O O O O Hf Hf O O O Hf O Hf O O O Hf Hf O O Hf O O Hf O Hf O O O Hf Hf O O O O O O Hf O O O O O O O O O O O O O O W O P W O O O P O O O O O O O O O O W O W O O O P P", "tags": "011011101101010001010010001001110010000111001101111111010001000001001111211122121221111211221111112221122222122211212222221212211111221222121111111111111111111111111111111111", "positions_angstrom": [[2.528, 2.356, 8.006], [2.704, 8.419, 10.948], [1.123, 2.138, 10.294], [9.384, 2.866, 5.733], [0.374, 4.125, 16.014], [0.301, 4.021, 11.983], [9.066, 10.022, 13.572], [5.701, 1.542, 8.391], [3.946, 1.779, 10.505], [1.575, 7.614, 10.14], [9.777, 0.232, 6.003], [1.454, 6.074, 10.662], [1.121, 2.605, 8.78], [9.072, 0.606, 12.393], [4.651, 5.591, 5.463], [5.046, 5.304, 8.618], [5.757, 1.38, 6.778], [9.213, 9.048, 9.914], [10.267, 6.33, 7.819], [7.905, 1.686, 12.752], [6.161, 8.542, 8.121], [0.676, 4.146, 8.623], [4.347, 8.448, 13.064], [8.3, 8.687, 6.451], [2.06, 7.514, 8.604], [2.782, 2.344, 6.387], [3.021, 10.561, 12.414], [6.246, 7.569, 5.678], [6.214, 5.723, 7.586], [8.91, 10.243, 10.996], [0.118, 8.318, 10.302], [0.098, 5.446, 11.286], [2.756, 3.814, 5.699], [6.211, 10.37, 6.304], [6.471, 1.904, 10.768], [10.495, 1.789, 7.938], [9.468, 9.701, 8.457], [2.093, 6.323, 6.294], [4.251, 1.66, 6.165], [5.846, 8.604, 10.934], [2.375, 2.538, 12.54], [8.0, 7.938, 9.819], [6.706, 8.83, 6.624], [8.045, 3.649, 6.32], [2.909, 8.94, 12.462], [4.956, 2.025, 12.894], [3.29, 5.213, 6.282], [7.138, 8.141, 13.366], [-0.04, 1.412, 12.458], [5.337, 6.551, 9.643], [3.595, 1.574, 12.101], [5.311, 3.926, 9.458], [6.146, 10.376, 12.674], [10.224, 6.57, 12.42], [1.117, 7.121, 7.333], [6.369, 1.428, 12.31], [1.428, 1.684, 5.738], [7.371, 4.934, 5.491], [9.78, 4.975, 8.585], [0.92, 2.54, 11.85], [6.162, 5.963, 5.98], [6.855, 2.518, 6.343], [9.676, 9.382, 6.886], [8.59, 4.231, 7.759], [10.389, 1.69, 6.307], [6.352, 7.86, 9.596], [3.717, 4.89, 7.812], [0.492, 8.458, 6.641], [5.864, 8.809, 12.533], [9.437, 5.308, 10.144], [5.298, 2.328, 9.743], [8.419, 8.723, 14.218], [2.646, 9.647, 25.524], [2.799, 4.816, 20.117], [-0.604, 3.325, 21.275], [4.406, 6.124, 19.965], [0.897, 3.247, 25.094], [0.897, 8.496, 25.092], [9.457, 4.872, 20.041], [6.148, 7.206, 25.46], [6.124, 3.37, 21.734], [2.646, 5.832, 23.993], [4.397, 8.495, 25.092], [9.591, 0.856, 21.882], [7.78, 8.752, 19.648], [1.23, 6.647, 16.895], [6.175, 6.119, 21.846], [-0.85, 0.582, 23.993], [1.332, 8.655, 19.034], [2.711, 0.801, 21.78], [-0.856, 4.397, 25.517], [4.396, 9.962, 23.704], [0.976, 2.088, 21.404], [4.405, 2.254, 21.401], [4.366, 7.543, 21.35], [9.51, 10.174, 20.106], [6.122, 4.78, 20.208], [6.16, 8.647, 21.58], [-0.852, 7.208, 25.46], [2.648, 1.957, 25.466], [0.897, 4.711, 23.702], [6.074, 10.116, 20.127], [2.764, 10.162, 19.958], [7.899, 9.966, 23.7], [0.899, 1.984, 23.512], [7.9, 7.237, 23.506], [7.897, 3.245, 25.087], [-0.852, 9.649, 25.518], [7.886, 2.237, 21.412], [6.144, 4.396, 25.513], [4.394, 1.983, 23.506], [6.148, 1.956, 25.457], [7.862, 7.447, 21.369], [0.926, 7.283, 21.396], [4.397, 7.234, 23.508], [0.81, 11.041, 20.075], [4.395, 3.246, 25.087], [7.896, 4.714, 23.699], [7.902, 1.986, 23.504], [-0.854, 5.831, 23.992], [0.899, 7.233, 23.509], [6.147, 0.579, 23.991], [7.866, 0.831, 19.965], [2.647, 4.398, 25.52], [0.834, 9.238, 16.19], [6.146, 5.831, 23.992], [2.647, 0.58, 23.998], [2.571, 3.386, 21.612], [4.403, 8.904, 19.77], [2.667, 6.091, 21.844], [4.446, 3.617, 19.877], [4.456, 0.889, 19.903], [0.9, 9.96, 23.7], [7.898, 8.498, 25.088], [6.147, 0.85, 21.838], [2.647, 7.206, 25.464], [-0.853, 1.956, 25.464], [4.394, 4.712, 23.698], [9.593, 6.081, 21.851], [6.147, 9.647, 25.517], [7.857, 6.12, 19.897], [2.44, 0.817, 18.088], [6.547, 10.086, 17.957], [8.16, 5.581, 16.034], [7.816, 3.622, 19.963], [0.888, 5.816, 19.965], [-0.67, 4.192, 18.18], [9.754, 7.754, 14.395], [7.778, 8.868, 17.603], [6.656, 7.401, 17.423], [4.776, 5.418, 14.562], [1.997, 5.003, 16.436], [2.822, 5.176, 17.976], [1.216, 6.122, 14.403], [2.489, 8.6, 21.374], [-0.619, 3.279, 16.955], [7.957, 9.049, 15.746], [1.714, 2.95, 19.287], [1.502, 8.328, 13.215], [3.338, 5.007, 15.202], [0.309, 2.025, 17.423], [4.69, 5.485, 13.113], [-0.728, 8.545, 21.248], [5.2, 6.67, 15.41], [9.48, 9.788, 18.032], [5.753, 4.409, 15.258], [0.421, 8.236, 17.506], [6.277, 4.775, 18.054], [6.556, 5.678, 16.57], [8.687, 2.788, 16.306], [2.476, 3.049, 16.864], [9.268, 7.433, 17.635], [1.812, 2.169, 17.939], [0.497, 7.164, 13.657]]}, "run_times": ["melt and quench of 2 cells with the learned potential PET-MAD, 64 runs (174 atoms): 2,220 to 6,675 s each on 4 vCPUs (AMD EPYC, Intel Xeon).", "r²SCAN relaxation, 128 runs (174 atoms): 137 to 687 s each on 16 vCPUs (AMD EPYC, Intel Xeon).", "HSE06 single point, 4 runs (174 atoms): 412 to 804 s each on 16 vCPUs (AMD EPYC, Intel Xeon)."]}